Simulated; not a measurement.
{"reaction": "Cu(acac)(NMe3) → Cu(acac) + NMe3", "what": "Loss of NMe3 from (acetylacetonato)(trimethylamine)copper as a neutral molecule, in the gas", "ligands": {"acac": "acetylacetonato", "NMe3": "trimethylamine"}, "about": "Each species is calculated as one uncharged molecule in vacuum, in its lowest form found, whatever its form in a real solid, liquid or vapour. Molecules are chosen to fill series, and some have never been made.", "series": ["Loss of L from Cu(acac)L as a neutral molecule, in the gas", "Loss of NMe3 from Cu(NMe3)Z as a neutral molecule, in the gas"], "method": {"program": "The DFT code, in Gaussian basis sets, with all electrons and scalar relativity (X2C).", "structures": "Shapes, conformers and spins were searched with the learned potential OrbMol-v2. The lowest few of each spin were then relaxed in PBE0-D3(BJ), which also gave the harmonic vibrations. That used x2c-TZVPPall on C and H, and the energies' basis on other atoms.", "energies": "Single points on those structures, each with a search for lower electronic states, in x2c-TZVPPall (quadruple zeta from K on) with added diffuse functions, and with no counterpoise correction. Open shells are unrestricted, and so is a singlet where that lowers it. Each species has the spin that is lowest in ωB97M-V, which is the main method. ωB97M(2) is a double hybrid. Its second-order term can fail badly for a partly filled d shell, above all in the first row.", "CCSD(T)": "On restricted Hartree–Fock orbitals, in x2c-TZVPPall, plus MP2's change on going to x2c-QZVPPall with added diffuse functions. Hf to Hg instead have cc-pwCVTZ-PP and cc-pwCVQZ-PP, with core potentials. The valence is correlated, with any shells just under it, and the rest is frozen. It isn't extrapolated to a complete basis.", "thermal_terms": "An ideal gas at 1 bar, of rigid rotors with PBE0-D3(BJ)'s unscaled harmonic vibrations. The entropy of modes under about 100 cm⁻¹ is damped by Grimme's formula. Only one conformer counts, so entropies and free energies of floppy molecules are rough. All the methods share these terms, and the spin–orbit shift.", "charges_and_bond_orders": "Intrinsic charges and spin populations come from the DFT code's own form of intrinsic atomic orbitals, and bond orders are Wiberg–Mayer indices in similar orbitals.", "spin_orbit_coupling": "Only degenerate radicals' first-order lowering is counted, from their PBE0 orbitals, or for a free atom from the DFT code's built-in PBE atom."}, "check_against_measurements": "On 25 measured binding enthalpies of neutral ligands (mostly CO on transition metals, and amines and ethers on group 13), ωB97M-V is off by a mean of 13 kJ/mol (12%), and misses the marks that were set beforehand. Its changes between like molecules are 52% off, and 23 of the 27 clear ones have the right sign. The other methods' mean errors are PBE0-D3(BJ) 14% (a miss), r²SCAN-D4 17% (a miss), ωB97M(2) 27% (a miss), CCSD(T) 9.9% on 18. CCSD(T)'s leaves out 2 cases with a free Cu atom or opposed spins, withheld by a rule made after this check showed that such values can be far off.", "check_of_the_search": "Of 139 random reactions that were searched again, with 2.5 times the effort and other random starts, 0 of 263 species and 2 of 32 saddles came out over 4 kJ/mol lower. The largest fall in a barrier was 41 kJ/mol (13%). The reaction enthalpies moved by a mean of 0.1 kJ/mol (0.04%). That leaves out 1 whose repeat hadn't ended.", "products_less_reactants": {"enthalpy_at_298_K_kJ_per_mol": {"ωB97M-V": 120.2, "PBE0-D3(BJ)": 119.2, "r²SCAN-D4": 134.6, "ωB97M(2)": 136.7, "CCSD(T)": 142.1}, "agreement": "The 5 values agree on its sign. They span 23 kJ/mol, or 19% of ωB97M-V's.", "its_parts_kJ_per_mol": {"ωB97M-V electronic energy": 128.5, "spin–orbit shift": 0.0, "PBE0-D3(BJ) zero-point energy": -7.2, "heating to 298 K": -1.1}, "PBE0-D3(BJ)_entropy_at_298_K_J_per_mol_K": 159, "ωB97M-V_Gibbs_energy_at_1_bar_kJ_per_mol": {"298 K": 73, "500 K": 38, "700 K": 5}, "D3(BJ)_dispersion's_part_of_PBE0's_value_kJ_per_mol": 15.4}, "the_broken_bond_in_PBE0-D3(BJ)": {"ligand": "NMe3", "distances_Å": {"Cu–N": 1.953}, "bond_order": 0.29, "relaxed_force_constant_N_per_m": 141, "ligand's_intrinsic_charge_e": 0.14, "ligand's_Bader_charge_e": 0.13, "electronic_energy_to_part_the_unrelaxed_fragments_kJ_per_mol": 162, "their_relaxation_afterwards_kJ_per_mol": {"the rest": -31, "the ligand": -4}}, "ceilings_on_the_rate": {"method": "A rough ceiling, as no path was searched: the equilibrium constant, times the rate at which the two products would rejoin if every collision of hard spheres 5 Å across did so, and at most kT/h. A barrier to rejoining, a change of spin or the need to line up makes the real rate lower, perhaps by powers of ten. It's the forward rate alone, in the high-pressure limit, so a small molecule at a reactor's pressure can be far slower, and a surface far faster. The rates aren't checked against measurements, and an error of 10 kJ/mol changes one 8-fold at 300 °C. The methods share their entropies, whose error can be tenfold too, and isn't in the spread.", "200 °C": {"log10_of_the_rate_per_s": {"ωB97M-V": 5.0, "PBE0-D3(BJ)": 5.1, "r²SCAN-D4": 3.4, "ωB97M(2)": 3.2, "CCSD(T)": 2.6}, "spread_across_methods_in_powers_of_ten": 2.5, "in_ωB97M-V": {"set_by": "the products' parting", "ΔH_kJ_per_mol": 118, "log10_of_the_prefactor_of_exp(−ΔH/RT)_per_s": 18.0}}, "300 °C": {"log10_of_the_rate_per_s": {"ωB97M-V": 7.3, "PBE0-D3(BJ)": 7.4, "r²SCAN-D4": 6.0, "ωB97M(2)": 5.8, "CCSD(T)": 5.4}, "spread_across_methods_in_powers_of_ten": 2.1, "in_ωB97M-V": {"set_by": "the products' parting", "ΔH_kJ_per_mol": 116, "log10_of_the_prefactor_of_exp(−ΔH/RT)_per_s": 17.9}}, "400 °C": {"log10_of_the_rate_per_s": {"ωB97M-V": 9.0, "PBE0-D3(BJ)": 9.1, "r²SCAN-D4": 7.9, "ωB97M(2)": 7.7, "CCSD(T)": 7.3}, "spread_across_methods_in_powers_of_ten": 1.8, "in_ωB97M-V": {"set_by": "the products' parting", "ΔH_kJ_per_mol": 114, "log10_of_the_prefactor_of_exp(−ΔH/RT)_per_s": 17.9}}}, "species": [{"species": "Cu(acac)(NMe3)", "name": "(acetylacetonato)(trimethylamine)copper", "formula": "C8H16CuNO2", "spin": "singlet", "starts_relaxed": {"by the learned potential": 48, "by DFT, until clearly higher": 3}, "in_PBE0-D3(BJ)": {"bonds_to_the_centre": [{"ligand": "acac", "count": 1, "binds": "by 2 of its 2 possible donor atoms", "distances_Å": {"Cu–O": [1.859, 2.149]}, "sum_of_those_bonds'_orders": 0.44, "ligand's_intrinsic_charge_e": -0.77}, {"ligand": "NMe3", "count": 1, "distances_Å": {"Cu–N": 1.953}, "bond_order": 0.29, "relaxed_force_constant_N_per_m": 141, "ligand's_intrinsic_charge_e": 0.14}], "angles_degrees": {"N–Cu–O": [98, 167], "O–Cu–O": [96]}, "centre's_charge_e": {"intrinsic": 0.64, "Bader": 0.64}, "dipole_moment_D": 3.4, "highest_filled_level_eV": -4.92, "orbital_gap_eV": 4.48, "zero_point_energy_kJ_per_mol": 618.7, "entropy_at_298_K_J_per_mol_K": 518, "strongest_harmonic_infrared_bands_[cm⁻¹,km/mol]": [[1454, 168], [1522, 189], [1562, 423], [1662, 551], [3002, 152]], "atoms_Å": "Cu 0.000 0.000 0.000; C 3.468 -2.154 -0.651; C 2.551 -0.964 -0.565; O 1.367 -1.244 -0.203; C 3.068 0.293 -0.880; C 2.387 1.529 -0.865; C 3.167 2.762 -1.249; O 1.184 1.704 -0.561; H 4.476 -1.887 -0.963; H 3.050 -2.876 -1.355; H 3.508 -2.644 0.324; H 4.110 0.322 -1.169; H 3.135 3.474 -0.422; H 2.681 3.238 -2.102; H 4.205 2.549 -1.500; C -2.040 1.638 -0.910; N -1.676 0.946 0.332; C -2.779 0.081 0.754; C -1.411 1.948 1.371; H -2.932 2.261 -0.755; H -2.252 0.905 -1.688; H -1.207 2.262 -1.228; H -2.511 -0.432 1.676; H -3.691 0.672 0.924; H -2.976 -0.663 -0.016; H -1.152 1.448 2.304; H -0.576 2.572 1.059; H -2.300 2.573 1.536"}}, {"species": "Cu(acac)", "name": "(acetylacetonato)copper", "formula": "C5H7CuO2", "spin": "singlet", "spins_tried": ["singlet", "triplet"], "starts_relaxed": {"by the learned potential": 30, "by DFT, until clearly higher": 2}, "in_PBE0-D3(BJ)": {"bonds_to_the_centre": [{"ligand": "acac", "count": 1, "binds": "by 2 of its 2 possible donor atoms", "distances_Å": {"Cu–O": [1.877, 1.877]}, "sum_of_those_bonds'_orders": 0.59, "ligand's_intrinsic_charge_e": -0.72}], "angles_degrees": {"O–Cu–O": [115]}, "centre's_charge_e": {"intrinsic": 0.71, "Bader": 0.69}, "dipole_moment_D": 0.89, "highest_filled_level_eV": -5.9, "orbital_gap_eV": 4.65, "zero_point_energy_kJ_per_mol": 295.5, "entropy_at_298_K_J_per_mol_K": 389, "strongest_harmonic_infrared_bands_[cm⁻¹,km/mol]": [[1438, 440], [1470, 78], [1496, 187], [1552, 335], [1607, 384]], "atoms_Å": "Cu 0.000 0.000 0.000; C -3.545 -0.303 1.868; C -2.378 0.107 1.014; O -1.358 -0.647 1.123; C -2.526 1.251 0.203; C -1.638 1.881 -0.692; C -2.121 3.107 -1.413; O -0.445 1.539 -0.979; H -4.401 0.359 1.760; H -3.230 -0.323 2.913; H -3.837 -1.321 1.603; H -3.492 1.729 0.281; H -1.451 3.939 -1.186; H -3.139 3.381 -1.148; H -2.060 2.933 -2.489"}}, {"species": "NMe3", "name": "trimethylamine", "formula": "C3H9N", "smiles": "CN(C)C", "spin": "singlet"}], "run_times": ["search over shapes, conformers and spins, with the learned potential OrbMol-v2, 3 runs (13 to 28 atoms): 18 to 144 s each on 4 vCPUs (AMD EPYC, Intel Xeon).", "PBE0-D3(BJ) relaxations and vibrations, in the DFT code (28 atoms): 377 s on 16 vCPUs (AMD EPYC).", "single points in four functionals, with PBE0's charges and bond orders, in the DFT code (28 atoms): 164 s on 16 vCPUs (AMD EPYC).", "PBE0-D3(BJ) relaxations and vibrations, in the DFT code (15 atoms): 197 s on 8 vCPUs (AMD EPYC).", "single points in four functionals, with PBE0's charges and bond orders, in the DFT code (15 atoms): 237 s on 8 vCPUs (AMD EPYC).", "PBE0-D3(BJ) relaxations and vibrations, in the DFT code (13 atoms): 19 s on 4 vCPUs (AMD EPYC).", "single points in four functionals, with PBE0's charges and bond orders, in the DFT code (13 atoms): 40 s on 4 vCPUs (AMD EPYC).", "CCSD(T) in a triple-zeta basis, and MP2 in a quadruple-zeta one, in the DFT code (28 atoms): 63 s on one H200.", "CCSD(T) in a triple-zeta basis, and MP2 in a quadruple-zeta one, in the DFT code (15 atoms): 225 s on 16 vCPUs (AMD EPYC).", "CCSD(T) in a triple-zeta basis, and MP2 in a quadruple-zeta one, in the DFT code (13 atoms): 22 s on 8 vCPUs (AMD EPYC).", "PBE0-D3(BJ) single points of the two unrelaxed fragments, in the DFT code (15 atoms): 34 s on 8 vCPUs (AMD EPYC)."]}